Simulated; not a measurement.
{"formula": "Na4Sc3AlTe8", "space_group": "R-3m", "property": "Bader charges", "method": {"name": "r²SCAN+rVV10, with Bader's analysis of the density", "program": "our DFT code", "known_error": "In our tests on over 100 crystals, our DFT code's and VASP's mean charges of an element differed by 0.01 e in the median, and by about 0.3 e at most, in perchlorates, where our DFT code's match a calculation with all the electrons."}, "notes": ["A Bader charge is not an oxidation state: in a salt it's usually smaller, and in an alloy it also counts how the atoms share the space.", "Our own script averages the atoms' charges, and gives any maximum of the density on a bond between two like atoms of a non-metal or metalloid to those atoms.", "The values leave out spin–orbit coupling.", "The remaining notes are on the crystal's structure and ground state.", "With spin–orbit coupling a gap in r²SCAN+rVV10 is usually too narrow, so it needn't be nearer the real one than the gap without."], "caution": "The crystal's structure or ground state is in some doubt; see the notes after the results.", "values": {"mean_charges_e": {"Na": 0.85, "Sc": 1.71, "Al": 1.91, "Te": -1.31}, "mean_basin_volumes_Å3": {"Na": 10.0, "Sc": 11.8, "Al": 8.3, "Te": 45.7}}, "structure": {"cell": {"a": 8.376, "c": 22.196}, "sites": [["Na", "3a", 0, 0, 0], ["Na", "9e", 0.5, 0, 0], ["Sc", "9d", 0.5, 0, 0.5], ["Al", "3b", 0, 0, 0.5], ["Te", "6c", 0, 0, 0.2412], ["Te", "18h", 0.1618, 0.8382, 0.5726]], "relaxed_in": "r²SCAN+rVV10", "starting_structure": "a calculated one from the Alexandria database"}, "ground_state": {"method": "r²SCAN+rVV10", "program": "our DFT code", "energy_above_hull_meV_per_atom": 31, "magnetic_order": "none"}, "notes_on_the_results": {"notes": ["The remaining notes are on the crystal's structure and ground state.", "In r²SCAN+rVV10, a gap as narrow as this crystal's is often half the real one, or less."]}, "run_times": {"this_property": ["Our DFT code, r²SCAN+rVV10 single point with Bader charges (16 atoms, 108 k-points): 61 s on 4 vCPUs (Intel Xeon)."]}}